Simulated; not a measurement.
{"formula": "Zn(NO3)2·2H2O", "space_group": "P2_1/c", "property": "surface energy and band edges", "of": {"face": "(0 0 1)", "termination": "2 O, with N at 0.51 Å beneath it as cut"}, "method": {"name": "r²SCAN+rVV10 on a slab, with HSE06 for the band edges that are marked so", "program": "dft", "known_error": "In our tests on ten faces, ionisation energies were on average 0.4 eV off in HSE06 and 0.8 in r²SCAN, and up to 1.1 and 1.7 too low (MgO), and seven faces' affinities 0.3 and 0.4 eV off on average, and up to 0.9 and 1.2; the surface energy is untested."}, "notes": ["The band edges are the crystal's own, and leave out the face's states in the gap.", "Layers, chains or molecules can stay where the learned potential left them, with forces under the limit, so the outer atoms' moves are unsure.", "The cut isn't flat, but goes round some atoms.", "The cut breaks 6.1 Zn–O (2.16 Å) bonds per nm², for the two new faces together.", "The slab is bare and stoichiometric. A learned potential (PET-OMat) chose its cut and starting positions, from which r²SCAN+rVV10 relaxed it, with its middle held. A reconstruction may have been missed.", "The remaining notes are on the crystal's structure and ground state.", "The gap in r²SCAN+rVV10 is typically 20 to 30% too narrow, by our tests."], "structure": {"cell": {"a": 5.576, "b": 5.899, "c": 8.421, "beta": 89.32}, "sites": [["Zn", "2a", 0, 0, 0], ["N", "4e", 0.2541, 0.148, 0.6979], ["H", "4e", 0.2056, 0.6665, 0.892], ["H", "4e", 0.4118, 0.7197, 0.4837], ["O", "4e", 0.0486, 0.1111, 0.7577], ["O", "4e", 0.2406, 0.7552, 0.4908], ["O", "4e", 0.266, 0.2364, 0.07], ["O", "4e", 0.4365, 0.0764, 0.7584]], "relaxed_in": "r²SCAN+rVV10", "starting_structure": "a measured one from the Crystallography Open Database", "slab": {"atoms": 90, "thickness_A": 25.3, "surface_cell": {"a": 5.58, "b": 5.9, "gamma": 90.0}}}, "values": {"surface_energy_J_per_m2": 0.39, "ionisation_energy_eV": 8.68, "electron_affinity_eV": 4.82, "ionisation_energy_hse06_eV": 9.75, "electron_affinity_hse06_eV": 4.32, "gap_at_face_eV": 3.18, "filled_surface_states_above_valence_top_eV": 0.68, "tensile_surface_stress_averaged_over_directions_N_per_m": 0.3, "outer_atoms_move_out_from_slab_middle_A": {"O": -0.02}}, "ground_state": {"method": "r²SCAN+rVV10", "program": "dft", "energy_above_hull_meV_per_atom": 0, "magnetic_order": "none"}, "notes_on_the_results": {"notes": ["The remaining notes are on the crystal's structure and ground state.", "Its volume ends 6% smaller than in the measured structure from which it began. The calculation leaves out thermal and zero-point expansion."]}, "run_times": {"this_property": ["The learned potential PET-OMat, first guess at the structure, which DFT may not use (30 atoms): 8 s on 4 vCPUs (AMD EPYC).", "The learned potential PET-OMat, screening and relaxations of candidate slabs, 4 runs: from 2.7 min (at most 128 atoms, 1 face) to 13 min (at most 128 atoms, 13 faces) on 16 vCPUs, summing to 25 min.", "r²SCAN+rVV10 relaxation in a fixed cell, 6 runs (cell with vacuum): from 18 s (90 atoms, 9 k-points, 6 steps) to 83 s (90 atoms, 6 k-points, 11 steps) on 16 vCPUs, summing to 4.1 min.", "r²SCAN+rVV10 single point, 11 runs: from 7 s (30 atoms, 48 k-points) to 36 s (60 atoms, 16 k-points, cell with vacuum) on 16 vCPUs (Intel Xeon), summing to 4.3 min.", "r²SCAN+rVV10 single point (30 atoms, 60 k-points): 6 s on 16 vCPUs (AMD EPYC).", "r²SCAN+rVV10 single point with band energies, 3 runs (90 atoms, cell with vacuum): from 59 s (12 k-points, bands at 22 k-points) to 91 s (16 k-points, bands at 28 k-points) on 16 vCPUs (Intel Xeon), summing to 4.0 min.", "r²SCAN+rVV10 single point with band energies, 2 runs (30 atoms, 24 k-points, bands at 1 k-point): 15 s each on 4 vCPUs (Intel Xeon).", "HSE06 single point with band energies (30 atoms, 24 k-points, bands at 2 k-points): 19 s on 16 vCPUs (AMD EPYC).", "HSE06 single point, 3 runs (60 atoms, cell with vacuum): from 68 s (9 k-points) to 90 s (6 k-points) on 16 vCPUs (Intel Xeon), summing to 4.0 min.", "Together these used 11 vCPU-hours.", "These runs were for 3 cuts of its faces together."]}}